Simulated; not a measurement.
{"formula": "CoIr3", "space_group": "Pmmm", "property": "magnetic moments under pressure", "method": {"name": "r²SCAN, from cells of slightly less and more volume with the shape and atoms relaxed, at 0 K", "program": "dft", "known_error": "In our tests of r²SCAN on three strongly magnetic metals, the net moment's fall with pressure was within 12% of the measured one in two of them, but three times too small in YFe₂, and in 29 crystals whose d ln m/d ln V was 1 or more, another meta-GGA found no magnetic order in half, and typically differed by a factor of two in the rest."}, "notes": ["The values leave out spin–orbit coupling.", "The remaining notes are on the crystal's structure and ground state.", "r²SCAN puts the magnetic metals Cr, Fe and Co too low in energy beside many of their compounds, so one that has been made can seem unstable, most of all where that element is among its competing phases.", "r²SCAN can give a metal moments that are too large, or that the real one lacks, and can choose the wrong order."], "caution": "The crystal's structure or ground state is in some doubt; see the notes after the results.", "values": {"log_moment_slope_with_log_volume": 1.51, "hydrostatic_bulk_modulus_GPa": 318}, "structure": {"cell": {"a": 2.691, "b": 3.757, "c": 5.337}, "sites": [["Co", "1a", 0, 0, 0], ["Ir", "1c", 0, 0, 0.5], ["Ir", "2t", 0.5, 0.5, 0.2442]], "relaxed_in": "r²SCAN", "starting_structure": "a calculated one from the Alexandria database"}, "ground_state": {"method": "r²SCAN", "program": "dft", "energy_above_hull_meV_per_atom": 26, "magnetic_order": "antiferromagnetic", "kind_of_order_is_decided_in_this_method": false}, "notes_on_the_results": {"notes": ["With 2% less and more volume (steps of 0.02 in ln V), and the shape and atoms relaxed, in the same magnetic order, the pressure changes by +6.68 and −6.04 GPa, which is a bulk modulus of 318 GPa. Each 1% of volume changes a by 0.31%, b by 0.37% and c by 0.32%.", "The integral of the spin density's size, which is 0.59 μB per atom, changes by −3.11% when squeezed and by +2.92% when stretched, so d ln m/d ln V is 1.51.", "The remaining notes are on the crystal's structure and ground state.", "Another structure of this formula, one built by analogy with a form of NiIr₃, in space group I4/mmm, lies 23 meV per atom below the crystal.", "The magnetic order is undecided, since the lowest states are too close to rank with confidence.", "In its magnetic order, a distortion shifts atoms by up to 0.04 Å, which is averaged out in the structure that is given."]}, "run_times": {"this_property": ["r²SCAN relaxation in a fixed cell, 8 runs (16 atoms, 400 k-points, spin-polarised): from 59 s (2 steps) to 2.1 min (4 steps) on 16 vCPUs (AMD EPYC), summing to 11 min."]}}